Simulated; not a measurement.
{"material": "amorphous As₂₈Sb₆Te₅₂Se₁₄", "family": "selector and phase-change alloys", "design": {"base": "Te", "second": "As", "second_percent": 28, "third": "Se", "third_percent": 14, "fourth": "Sb", "fourth_percent": 6}, "nominal_atomic_percent": {"As": 28.0, "Sb": 6.0, "Se": 14.0, "Te": 52.0}, "method": "One cell of this glass, which learned potentials quenched from the melt and DFT then relaxed. One cell's values scatter about the glass's. The melts were cooled under a load, which was chosen to bring six trial glasses near their measured densities. So fast a quench leaves more disorder than a real glass has, and the composition may really crystallise or unmix. VASP then calculated the cells in r²SCAN+rVV10 at one k-point, without spin. A cell counts as relaxed if no force is over 0.15 eV/Å. A learned potential proposes how the ions follow a strain or a field, and directions in which it slides are pinned. That can leave one cell's modulus a fifth too high. The moduli are Voigt's averages, an upper bound. Neighbours are counted within 0.4 Å of the sum of their covalent radii but not across four-membered rings, and their means are over the atoms. The mean bond length averages each kind of bond's median. The formation energy is from the elements' crystals and molecules, whose runs had their own cutoff and k-meshes, with no correction. The electrons' responses are plain r²SCAN's. The spectrum is of independent electrons on a finer mesh, with the empty bands raised by HSE06's shift. Tauc's line is fitted where α is 100,000 to 400,000 per cm. The index is at 1550 nm, from that spectrum alone. The index leaves out the defects' absorption, below the Tauc gap or under 0.25 eV in r²SCAN. A nearly gapless cell's index can be a fifth from the others'.", "check_against_measurements": {"summary": "Against measurements on chalcogenide films and glasses, this method's mean error, and its root-mean-square error in a change, were: density 3% low and 4% (32 cases, and 1 with no value); Young's modulus 14% low and 20% (32 cases); index 7% high and 11% (18 cases); dielectric constant κ 4% high and 24% (8 cases, and 2 with no value); Tauc gap 22% low and 29% (27 cases). Over amorphous materials of all sorts, they were 1% high and 2% for 50 bond lengths, and 1% high and 13% for 53 coordination numbers. Between like materials the Tauc gap did no better than predicting no change. There were too few cases to judge dielectric constant κ. No formation energy or thermal conductivity was compared.", "properties": {"density": {"bar": "met", "least_change_taken_as_resolved": "10%"}, "Young's modulus": {"bar": "missed, with an error in a change of 20%, against a bar of 13% and 44% for predicting no change", "least_change_taken_as_resolved": "22%"}, "refractive index": {"bar": "missed, with an error in a change of 11%, against a bar of 3.5% and 22% for predicting no change", "least_change_taken_as_resolved": "13%"}, "mean bond length": {"bar": "missed, with an error in a change of 2.7% among films, against a bar of 2% and 22% for predicting no change", "least_change_taken_as_resolved": "4%"}, "mean coordination number": {"bar": "missed, with an error in a change of 13% (15% among films), against a bar of 10% and 69% for predicting no change", "least_change_taken_as_resolved": "17%"}}, "failed": {"Tauc gap, between like materials": "an error in a change of 29%, against a bar of 9% and 24% for predicting no change"}}, "atoms_in_the_cell": {"As": 28, "Sb": 6, "Se": 14, "Te": 52}, "density_g_per_cm3": 5.364, "youngs_modulus_gpa": 20.094, "mean_coordination": 2.38, "mean_bond_length_angstrom": 2.668, "formation_energy_ev_per_atom": 0.067, "bulk_modulus_gpa": 16.148, "shear_modulus_gpa": 7.773, "failures": [], "structure_from_the_learned_potential": {"cubic_cell_side_angstrom": 14.773, "positions_angstrom": {"As": [[4.499, 13.153, 11.17], [5.488, 13.741, 4.834], [9.567, 2.804, 12.453], [2.186, 5.462, 1.306], [4.048, 10.477, 4.311], [8.49, 14.735, 0.205], [11.437, 8.165, 0.215], [2.816, 11.938, 5.915], [6.699, 13.372, 13.903], [11.127, 5.666, 9.703], [8.307, 11.686, 13.123], [11.762, 12.996, 11.833], [7.68, 13.468, 2.184], [5.538, 1.589, 12.115], [13.087, 0.088, 0.393], [11.698, 9.038, 8.871], [6.675, 14.24, 11.602], [11.569, 11.497, 8.729], [5.243, 9.057, 13.78], [1.119, 5.22, 10.805], [0.871, 10.44, 6.244], [1.839, 8.116, 6.24], [8.519, 10.456, 0.48], [9.108, 3.892, 0.545], [12.334, 2.787, 2.421], [0.694, 10.582, 3.788], [1.554, 2.932, 5.331], [0.504, 12.011, 9.251]], "Sb": [[10.683, 2.369, 6.165], [10.546, 5.939, 3.834], [5.307, 1.795, 8.088], [5.006, 2.79, 4.184], [14.122, 11.186, 0.365], [13.722, 4.714, 14.219]], "Se": [[10.958, 2.573, 14.518], [0.659, 3.241, 7.542], [12.431, 0.404, 2.744], [14.515, 3.112, 1.39], [2.545, 10.777, 9.295], [11.718, 6.027, 1.208], [0.61, 6.702, 14.763], [0.356, 13.576, 0.673], [9.926, 14.324, 11.188], [6.687, 14.368, 8.018], [12.855, 4.167, 10.222], [3.208, 4.622, 4.956], [6.8, 2.982, 6.33], [4.132, 8.551, 5.747]], "Te": [[6.531, 10.296, 11.813], [14.154, 8.471, 9.574], [0.813, 12.788, 11.768], [9.67, 5.38, 12.026], [6.038, 5.765, 2.573], [1.428, 13.149, 4.019], [3.576, 8.007, 9.239], [3.398, 0.781, 10.729], [8.887, 8.035, 14.306], [3.111, 6.806, 11.765], [4.536, 13.706, 2.244], [9.036, 3.609, 3.157], [7.916, 7.615, 3.436], [11.731, 11.258, 6.134], [2.628, 4.023, 9.0], [12.096, 0.638, 7.862], [2.096, 10.186, 1.035], [6.161, 5.428, 13.967], [4.847, 12.534, 8.638], [14.085, 9.97, 12.125], [7.585, 7.277, 9.361], [9.833, 12.152, 3.054], [1.238, 14.322, 8.12], [3.045, 10.378, 13.218], [7.134, 2.777, 10.342], [3.563, 4.266, 14.091], [8.511, 6.121, 5.922], [12.791, 3.88, 4.953], [3.767, 7.518, 1.899], [14.191, 14.482, 6.064], [13.05, 7.932, 5.36], [3.375, 0.993, 5.768], [0.916, 3.28, 12.556], [12.438, 7.634, 12.532], [13.667, 0.037, 11.597], [5.383, 6.16, 8.048], [10.06, 13.424, 5.527], [7.064, 2.162, 0.345], [5.619, 5.138, 11.187], [8.964, 11.177, 9.149], [12.993, 10.79, 2.969], [8.647, 8.849, 7.308], [9.512, 4.231, 8.104], [13.402, 6.214, 7.481], [6.467, 11.304, 4.984], [7.554, 0.493, 4.132], [10.266, 9.216, 11.108], [3.385, 1.376, 1.841], [0.639, 7.382, 3.936], [11.273, 1.926, 10.621], [6.038, 10.272, 1.22], [11.454, 12.814, 14.557]]}}, "structure_relaxed_by_dft": {"cubic_cell_side_angstrom": 14.846, "positions_angstrom": {"As": [[4.612, 13.067, 11.241], [5.442, 13.776, 5.156], [9.569, 2.762, 12.398], [2.095, 5.857, 1.545], [3.993, 10.464, 4.508], [8.428, 14.763, 0.318], [11.645, 8.186, 0.183], [2.622, 11.81, 6.142], [6.714, 13.332, 14.049], [11.188, 5.563, 9.636], [8.463, 11.758, 13.244], [11.977, 13.09, 11.96], [7.543, 13.545, 2.347], [5.44, 1.527, 12.302], [13.358, 0.212, 0.341], [11.693, 8.983, 8.985], [6.702, 14.302, 11.764], [11.618, 11.472, 8.795], [5.157, 9.377, 13.775], [1.159, 5.329, 10.584], [0.633, 10.312, 6.216], [1.606, 7.965, 6.226], [8.73, 10.432, 0.503], [9.084, 3.897, 0.489], [12.545, 2.968, 2.269], [0.676, 10.445, 3.737], [1.42, 3.012, 5.276], [0.472, 12.115, 9.211]], "Sb": [[10.785, 2.412, 6.055], [10.525, 6.055, 3.749], [5.295, 1.546, 8.192], [4.935, 2.845, 4.262], [14.296, 11.37, 0.264], [14.119, 4.809, 14.124]], "Se": [[10.921, 2.593, 14.465], [0.643, 3.365, 7.522], [12.714, 0.609, 2.698], [14.789, 3.246, 1.293], [2.538, 10.947, 9.146], [12.249, 6.197, 1.285], [0.934, 6.839, 14.536], [0.519, 13.747, 0.676], [10.091, 14.256, 11.159], [6.936, 14.378, 8.134], [12.889, 4.107, 10.344], [3.081, 4.685, 4.828], [6.577, 2.983, 6.42], [3.921, 8.357, 5.685]], "Te": [[6.809, 10.271, 11.892], [14.194, 8.421, 9.584], [0.789, 12.8, 11.765], [9.653, 5.327, 11.924], [5.993, 5.843, 2.521], [1.469, 13.038, 4.027], [3.736, 8.111, 8.953], [3.201, 0.463, 11.327], [9.042, 7.982, 14.518], [2.945, 7.212, 11.498], [4.43, 13.283, 2.618], [9.146, 3.632, 3.068], [7.819, 7.739, 3.575], [11.834, 11.438, 6.171], [2.729, 4.006, 8.899], [12.194, 0.651, 7.737], [2.15, 10.354, 1.032], [5.737, 5.402, 13.973], [4.937, 12.67, 8.665], [14.235, 9.797, 12.219], [7.789, 7.327, 9.401], [9.639, 12.198, 3.227], [1.176, 14.489, 8.236], [3.353, 11.255, 13.478], [6.847, 2.822, 10.423], [3.82, 4.053, 0.574], [8.536, 6.181, 5.865], [12.821, 4.071, 4.83], [3.895, 7.776, 1.827], [14.357, 14.57, 6.044], [12.853, 8.131, 5.356], [3.228, 1.03, 5.67], [1.233, 3.457, 12.386], [12.474, 7.559, 12.537], [13.797, 0.131, 11.673], [5.597, 6.189, 8.11], [10.127, 13.582, 5.616], [7.047, 2.121, 0.448], [5.162, 5.168, 11.264], [8.989, 11.297, 9.128], [13.093, 10.768, 2.817], [8.695, 8.991, 7.374], [9.585, 4.103, 8.033], [13.351, 6.349, 7.418], [6.358, 11.271, 5.407], [7.433, 0.479, 4.258], [10.377, 9.208, 11.279], [3.841, 0.821, 1.522], [0.293, 7.273, 3.95], [11.345, 1.828, 10.672], [6.236, 10.24, 1.194], [11.622, 13.099, 14.675]]}}, "run_times": ["melt and quench on a learned NEP in LAMMPS, and an anneal on PET-MAD-S 1.6, 6 runs (100 atoms): 967 to 1,066 s each on 4 vCPUs (AMD EPYC).", "r²SCAN+rVV10 relaxation in VASP, 6 runs (100 atoms): 1,178 to 3,020 s each on 16 vCPUs (AMD EPYC).", "r²SCAN response to a field in VASP, 2 runs (100 atoms): 3,425 to 3,476 s each on 16 vCPUs (AMD EPYC).", "r²SCAN+rVV10 force constants in VASP, 2 runs (100 atoms): 484 to 737 s each on 16 vCPUs (Intel Xeon).", "r²SCAN+rVV10 elastic constants in VASP, 6 runs (100 atoms): 1,196 to 1,470 s each on 16 vCPUs (AMD EPYC, Intel Xeon).", "HSE06 levels in VASP, 4 runs (100 atoms): 169 to 237 s each on 16 vCPUs (AMD EPYC, Intel Xeon).", "r²SCAN optical spectrum in VASP, 4 runs (100 atoms): 438 to 747 s each on 16 vCPUs (AMD EPYC, Intel Xeon).", "r²SCAN response to a field in VASP, with no result, 2 runs: 9,753 to 11,900 s each on 16 vCPUs (AMD EPYC)."]}